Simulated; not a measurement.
{"material": "amorphous SiO₂/largely crystalline HfO₂ with an oxide layer of 75% Sc and 25% Mo", "family": "dipole layers between amorphous silica and largely crystalline hafnia", "design": {"dopant": "Sc", "codopant": "Mo", "share": 25}, "added_cations_1e14_per_cm2": {"Mo": 1.81, "Sc": 5.44}, "method": "Learned potentials made this structure. NEP89 quenched the two films, and PET-MAD relaxed them, and then, with every mass set to 25 u, melted the middle of the stack at 5000 K, held it at 3200 K for 4.5 ps, cooled it to 1400 K in 9 ps and then to 100 K, and relaxed it. r²SCAN at 500 eV (PAW, Γ point, dipole correction) then relaxed it for up to 12 steps, towards 0.12 eV/Å. Atoms tagged 0 stayed where the potentials put them, and those tagged 2 moved as one body. The undoped stacks' and crystalline oxides' values were calculated beforehand in the DFT code, with the same PAW files. A threshold shift is the vacuum step of a blank, which is the same stack with a layer of HfO₂, less this stack's.", "check_against_measurements": "This method missed its check: for six elements, differences between mean shifts were 0.32 V off, where 0.25 was allowed and predicting no change gives 0.44. That supports a large change's direction, and not its size. The other quantities are unchecked. No measured shift was compared for Mo. Measured with Sc alone, in other stacks: −0.05 V for a whole film of its oxide, with fixed charge taken out (Adachi et al., ECS Transactions 11(4), 157, 2007).", "limits": "There is no silicon channel, gate metal or fixed charge, and the layer was put at the interface by hand. The potentials have no explicit long-range electrostatics. PET-MAD's energies favour large dipoles more than r²SCAN's do, so it probably exaggerates differences between layers. The slab's free faces can set its gap. The melt's height is fixed by an assumed volume for each oxide, which the added thickness mostly repeats.", "note": "This is one small glass. Its step scatters from glass to glass by 0.6 to 1.2 V, depending on the layer, so only the mean of many is a prediction. A state's shares are as the DFT code divides it among the atoms, and another division would give other shares.", "zero_of_the_shifts": "The blank only adds HfO₂ to HfO₂, which should shift nothing, yet its vacuum step lies 0.26 ± 0.05 V from that of the stack with no layer, for an unknown cause. So the zero of these shifts is unsure by about that much, and those from the blank were mostly more negative than the measured ones. This layer's mean shift is negative from the blank and positive from the stack with no layer, so the calculation doesn't show which way it moves a threshold.", "threshold_shift_of_all_cells_V": {"mean": -0.052, "standard_error": 0.078, "cells": 125, "mean_from_the_stack_with_no_layer": 0.204}, "r2SCAN": {"vacuum_step_hafnia_less_silica_eV": -2.718, "slab_gap_eV": 2.544, "highest_filled_state_shares": {"Si": 0.03, "O": 0.95, "Hf": 0.0, "Mo": 0.0, "Sc": 0.02}, "lowest_empty_state_shares": {"Si": 0.0, "O": 0.37, "Hf": 0.03, "Mo": 0.56, "Sc": 0.04}, "threshold_shift_V": 0.923, "largest_force_left_eV_per_angstrom": 0.092, "dopants": {"Mo": {"effective_coordination_number": 3.89, "oxygen_bond_angstrom": 1.776, "share_of_its_oxygens_on_Si": 0.11, "share_of_its_oxygens_on_Hf": 0.44}, "Sc": {"effective_coordination_number": 4.19, "oxygen_bond_angstrom": 2.026, "share_of_its_oxygens_on_Si": 0.5, "share_of_its_oxygens_on_Hf": 0.42}}, "Si_O_Si_bridges": 41, "oxygens_on_one_Si": 14, "O_O_bonds": 0}, "structure_from_the_learned_potentials": {"cell_angstrom": [10.5, 10.5, 29.0], "elements": "Si O O Si O O Si O O O O O O O O O O O Si Si O Si O O O O Si Si O O Si O O Si Si O Si O Si Si O O O O Si Si O O O O O O O Si Si O O O Si Si Si O O Si O O O Si O O O Si O O O O Hf O O O O Hf O O O O Hf O O O O O O Hf O Hf O O Hf O O O O Hf Hf Hf Hf Hf O Hf Hf Hf Hf O Hf Hf Hf O Hf O O O O Hf O Hf O O O O O O O O O O Hf O O Hf O Hf O O O O O Mo O Sc Sc O O Sc Sc Mo O Sc O O O O O O Sc O O", "tags": "00100110100011011001000010011011101100100111100001101101110010010111010111121121111211222212122221221222112121112122112211122111221212221122211211111111111111111111111", "positions_angstrom": [[9.808, 4.388, 5.97], [6.827, 3.411, 7.764], [10.428, 9.77, 13.564], [0.954, 9.727, 6.417], [6.502, 7.398, 5.421], [3.034, 7.355, 12.197], [2.885, 4.44, 9.103], [2.878, 5.903, 8.326], [8.777, 7.896, 9.66], [0.759, 0.532, 5.432], [5.803, 4.938, 5.973], [9.678, 7.114, 7.425], [1.274, 4.942, 13.941], [4.982, 2.006, 12.184], [9.866, 4.404, 7.584], [5.285, 10.23, 11.055], [9.188, 4.55, 12.687], [4.779, 7.23, 7.258], [6.358, 0.833, 6.405], [8.978, 1.468, 10.68], [8.28, 4.0, 5.576], [10.03, 7.358, 5.862], [0.396, 3.266, 5.477], [7.738, 0.859, 7.304], [6.072, 4.292, 10.307], [0.888, 8.255, 5.736], [6.811, 3.658, 6.167], [8.938, 9.071, 13.735], [2.009, 0.587, 15.595], [4.859, 0.7, 7.121], [10.358, 3.862, 9.028], [3.246, 8.38, 9.259], [2.161, 0.221, 12.213], [3.263, 0.778, 7.556], [5.786, 3.326, 9.036], [2.792, 4.774, 10.697], [3.914, 7.117, 8.601], [10.159, 9.804, 7.439], [5.926, 1.217, 11.11], [6.037, 6.415, 6.616], [4.265, 3.652, 8.582], [7.73, 5.989, 10.914], [5.893, 1.836, 9.604], [1.468, 3.634, 8.851], [4.256, 6.7, 13.043], [0.844, 1.93, 6.282], [7.196, 6.24, 7.775], [6.655, 10.052, 5.424], [10.175, 5.834, 5.295], [10.177, 1.179, 11.749], [10.155, 6.82, 11.724], [2.39, 1.992, 6.845], [0.333, 9.216, 11.014], [0.567, 10.378, 12.173], [7.415, 8.677, 5.818], [8.816, 7.866, 14.784], [10.186, 5.047, 10.156], [3.164, 0.794, 9.162], [9.21, 0.554, 7.951], [8.287, 7.394, 8.193], [9.182, 5.472, 11.384], [6.299, 2.237, 5.56], [8.869, 8.301, 5.174], [2.756, 4.468, 14.532], [10.222, 1.77, 7.482], [5.162, 6.64, 9.681], [7.845, 10.261, 14.128], [6.09, 5.851, 10.743], [7.6, 8.695, 7.461], [9.002, 0.321, 9.529], [2.43, 9.941, 7.085], [9.537, 8.221, 11.046], [6.224, 0.255, 20.151], [4.472, 7.409, 14.476], [6.228, 5.466, 20.14], [6.264, 9.031, 23.815], [6.273, 4.154, 18.542], [9.764, 8.032, 19.97], [2.766, 9.034, 23.817], [9.829, 2.789, 19.74], [6.552, 1.582, 15.904], [9.809, 9.469, 18.44], [6.265, 2.751, 19.973], [4.51, 6.628, 21.812], [7.985, 5.542, 18.238], [3.64, 5.198, 13.372], [4.509, 2.63, 23.388], [9.762, 6.592, 23.773], [1.012, 9.353, 22.003], [2.762, 3.779, 23.826], [9.458, 5.031, 16.202], [6.26, 1.337, 23.759], [4.796, 0.116, 14.302], [2.763, 10.468, 22.283], [1.004, 1.382, 21.804], [6.264, 10.468, 22.286], [4.508, 1.378, 21.803], [1.039, 5.362, 18.239], [9.764, 10.472, 22.289], [9.764, 9.036, 23.821], [7.958, 3.045, 18.104], [4.513, 9.351, 21.997], [8.013, 1.381, 21.807], [4.514, 7.884, 23.393], [1.014, 1.643, 19.716], [8.026, 1.639, 19.67], [1.01, 2.63, 23.393], [2.808, 4.249, 18.311], [6.257, 3.779, 23.816], [1.016, 6.872, 19.661], [8.071, 6.903, 19.717], [9.697, 4.298, 18.272], [8.015, 7.884, 23.394], [6.256, 7.998, 19.743], [6.26, 5.219, 22.292], [2.761, 5.22, 22.299], [4.475, 6.866, 19.714], [6.368, 6.04, 16.198], [1.013, 7.886, 23.398], [9.76, 1.34, 23.764], [4.512, 5.514, 18.162], [1.001, 8.273, 18.142], [2.754, 0.279, 20.17], [9.762, 5.222, 22.3], [8.016, 6.63, 21.811], [4.578, 6.669, 16.316], [9.741, 5.488, 20.072], [4.514, 0.127, 18.252], [8.013, 4.104, 22.006], [8.016, 9.353, 22.001], [2.826, 5.447, 20.068], [2.763, 6.591, 23.77], [4.359, 8.043, 17.838], [2.758, 1.337, 23.754], [1.012, 4.106, 22.011], [6.266, 6.589, 23.764], [6.239, 9.534, 18.435], [9.907, 10.46, 16.465], [4.508, 4.102, 22.001], [8.01, 2.633, 23.393], [9.76, 3.781, 23.826], [4.487, 1.592, 19.656], [2.676, 2.805, 19.734], [1.008, 6.633, 21.816], [8.258, 8.102, 17.913], [7.555, 1.402, 11.456], [3.144, 5.087, 16.024], [0.629, 1.248, 16.338], [10.376, 2.364, 15.149], [3.551, 1.394, 13.323], [8.225, 6.706, 16.324], [7.962, 0.141, 18.323], [4.566, 3.037, 18.109], [2.746, 9.439, 18.564], [9.979, 4.221, 14.468], [6.351, 0.094, 15.136], [2.936, 2.894, 14.435], [1.819, 5.836, 11.953], [9.805, 0.245, 20.109], [2.796, 7.989, 19.962], [8.504, 8.732, 12.186], [0.949, 2.801, 17.635], [9.382, 2.79, 9.81], [1.107, 0.32, 18.199], [3.431, 9.893, 10.458], [6.268, 9.286, 16.349], [5.595, 6.359, 12.213]]}, "structure_after_r2SCAN": {"cell_angstrom": [10.5, 10.5, 29.0], "elements": "Si O O Si O O Si O O O O O O O O O O O Si Si O Si O O O O Si Si O O Si O O Si Si O Si O Si Si O O O O Si Si O O O O O O O Si Si O O O Si Si Si O O Si O O O Si O O O Si O O O O Hf O O O O Hf O O O O Hf O O O O O O Hf O Hf O O Hf O O O O Hf Hf Hf Hf Hf O Hf Hf Hf Hf O Hf Hf Hf O Hf O O O O Hf O Hf O O O O O O O O O O Hf O O Hf O Hf O O O O O Mo O Sc Sc O O Sc Sc Mo O Sc O O O O O O Sc O O", "tags": "00100110100011011001000010011011101100100111100001101101110010010111010111121121111211222212122221221222112121112122112211122111221212221122211211111111111111111111111", "positions_angstrom": [[9.808, 4.388, 5.97], [6.827, 3.411, 7.764], [10.588, 9.827, 13.455], [0.954, 9.727, 6.417], [6.502, 7.398, 5.421], [3.141, 7.48, 12.009], [2.896, 4.44, 9.086], [2.878, 5.903, 8.326], [8.807, 7.977, 9.617], [0.759, 0.532, 5.432], [5.803, 4.938, 5.973], [9.678, 7.114, 7.425], [1.362, 5.062, 13.749], [5.05, 2.129, 12.136], [9.866, 4.404, 7.584], [5.314, 10.286, 11.098], [9.211, 4.628, 12.546], [4.779, 7.23, 7.258], [6.358, 0.833, 6.405], [9.001, 1.536, 10.663], [8.28, 4.0, 5.576], [10.03, 7.358, 5.862], [0.396, 3.266, 5.477], [7.738, 0.859, 7.304], [6.087, 4.294, 10.293], [0.888, 8.255, 5.736], [6.811, 3.658, 6.167], [9.064, 9.226, 13.615], [2.216, 0.65, 15.304], [4.859, 0.7, 7.121], [10.403, 3.886, 9.007], [3.23, 8.385, 9.223], [2.249, 0.304, 12.089], [3.263, 0.778, 7.556], [5.788, 3.326, 9.024], [2.807, 4.788, 10.676], [3.914, 7.117, 8.601], [10.159, 9.804, 7.439], [5.962, 1.267, 11.095], [6.037, 6.415, 6.616], [4.265, 3.652, 8.582], [7.79, 6.008, 10.723], [5.917, 1.834, 9.576], [1.498, 3.613, 8.832], [4.355, 6.834, 12.866], [0.844, 1.93, 6.282], [7.196, 6.24, 7.775], [6.655, 10.052, 5.424], [10.175, 5.834, 5.295], [10.236, 1.247, 11.696], [10.18, 6.917, 11.638], [2.39, 1.992, 6.845], [0.425, 9.294, 10.9], [0.664, 10.46, 12.052], [7.415, 8.677, 5.818], [8.926, 8.0, 14.625], [10.308, 5.124, 10.094], [3.18, 0.805, 9.162], [9.21, 0.554, 7.951], [8.287, 7.394, 8.193], [9.239, 5.561, 11.254], [6.299, 2.237, 5.56], [8.869, 8.301, 5.174], [2.844, 4.592, 14.332], [10.222, 1.77, 7.482], [5.149, 6.633, 9.66], [8.041, 10.468, 14.008], [6.143, 5.863, 10.662], [7.6, 8.695, 7.461], [9.011, 0.371, 9.535], [2.43, 9.941, 7.085], [9.604, 8.331, 10.955], [6.4, 0.364, 19.851], [4.566, 7.576, 14.283], [6.402, 5.564, 19.841], [6.437, 9.141, 23.508], [6.438, 4.25, 18.23], [9.936, 8.13, 19.679], [2.939, 9.144, 23.51], [10.01, 2.882, 19.436], [6.582, 1.721, 15.76], [9.978, 9.554, 18.144], [6.431, 2.851, 19.659], [4.683, 6.738, 21.505], [8.15, 5.637, 17.955], [3.75, 5.341, 13.223], [4.682, 2.74, 23.082], [9.935, 6.702, 23.466], [1.185, 9.463, 21.696], [2.935, 3.889, 23.519], [9.604, 5.097, 15.952], [6.433, 1.448, 23.452], [4.945, 0.185, 14.102], [2.936, 10.578, 21.976], [1.178, 1.493, 21.497], [6.437, 10.579, 21.98], [4.681, 1.488, 21.496], [1.2, 5.437, 17.957], [9.936, 10.582, 21.982], [9.937, 9.146, 23.514], [8.131, 3.14, 17.81], [4.686, 9.461, 21.69], [8.186, 1.492, 21.5], [4.687, 7.994, 23.086], [1.19, 1.728, 19.404], [8.198, 1.742, 19.362], [1.183, 2.74, 23.086], [2.98, 4.358, 18.016], [6.43, 3.889, 23.509], [1.186, 6.966, 19.36], [8.235, 7.004, 19.423], [9.859, 4.392, 17.985], [8.188, 7.995, 23.087], [6.423, 8.102, 19.475], [6.434, 5.329, 21.985], [2.934, 5.33, 21.992], [4.645, 6.971, 19.427], [6.49, 6.09, 15.941], [1.186, 7.997, 23.091], [9.933, 1.45, 23.457], [4.68, 5.605, 17.898], [1.168, 8.348, 17.842], [2.928, 0.378, 19.867], [9.935, 5.332, 21.993], [8.189, 6.741, 21.504], [4.717, 6.764, 16.067], [9.905, 5.588, 19.779], [4.689, 0.224, 17.96], [8.186, 4.215, 21.699], [8.189, 9.463, 21.694], [2.99, 5.552, 19.778], [2.936, 6.702, 23.463], [4.538, 8.14, 17.574], [2.931, 1.447, 23.447], [1.184, 4.216, 21.704], [6.438, 6.699, 23.457], [6.419, 9.624, 18.156], [10.093, 10.535, 16.199], [4.681, 4.212, 21.694], [8.184, 2.743, 23.086], [9.933, 3.892, 23.519], [4.654, 1.695, 19.344], [2.837, 2.901, 19.424], [1.181, 6.743, 21.509], [8.4, 8.197, 17.647], [7.587, 1.48, 11.452], [3.244, 5.209, 15.821], [0.822, 1.315, 16.035], [10.554, 2.384, 14.827], [3.612, 1.465, 13.217], [8.347, 6.767, 16.073], [8.135, 0.239, 18.031], [4.729, 3.132, 17.808], [2.919, 9.529, 18.258], [10.093, 4.256, 14.238], [6.485, 0.245, 14.942], [2.998, 3.019, 14.274], [1.856, 5.979, 11.798], [9.984, 0.341, 19.803], [2.96, 8.092, 19.671], [8.593, 8.898, 12.081], [1.107, 2.847, 17.312], [9.397, 2.873, 9.823], [1.296, 0.392, 17.901], [3.485, 9.883, 10.433], [6.439, 9.378, 16.091], [5.738, 6.454, 12.129]]}, "run_times": ["melt and quench of 2 cells with the learned potential PET-MAD, 64 runs (167 atoms): 2,486 to 5,265 s each on 4 vCPUs (AMD EPYC, Intel Xeon).", "r²SCAN relaxation, 127 runs (167 atoms): 100 to 968 s each on 16 vCPUs (AMD EPYC, Intel Xeon).", "HSE06 single point, 4 runs (167 atoms): 435 to 449 s each on 16 vCPUs (AMD EPYC)."]}